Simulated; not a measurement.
{"material": "amorphous Si₂₈Ga₁₀Se₆₂", "nominal_atomic_percent": {"Ga": 10.0, "Se": 62.0, "Si": 28.0}, "how_its_cells_were_made": "A learned potential (a NEP) cooled 6 melts of about 100 atoms (starting temperature 1200 K) at 0.7 K/ps, under 0.3 GPa, and another, PET-MAD, annealed them. VASP, in r²SCAN+rVV10 without spin, then relaxed each glass's atoms and volume at 0 K. The melts were cooled under a load, which was chosen to bring six trial glasses near their measured densities. So fast a quench leaves more disorder than a real glass has, and the composition may really crystallise or unmix.", "cell": "Number 3 of 6. One cell's values scatter about the glass's.", "atoms_in_the_cell": {"Ga": 10, "Se": 62, "Si": 28}, "structure": {"method": "A learned potential's quench, last relaxed in r²SCAN+rVV10 by our DFT code.", "cubic_cell_side_angstrom": 14.184, "positions_angstrom": {"Ga": [[13.09, 12.18, 9.05], [11.88, 13.87, 5.42], [10.31, 13.6, 8.19], [11.34, 5.79, 12.33], [12.62, 1.59, 7.91], [6.76, 12.11, 1.69], [10.99, 7.33, 7.58], [13.61, 6.6, 12.44], [7.83, 12.23, 11.11], [12.45, 4.06, 1.56]], "Se": [[2.36, 10.06, 11.19], [1.22, 12.74, 9.06], [7.78, 10.87, 3.61], [9.96, 12.39, 12.04], [9.34, 2.41, 11.64], [5.36, 8.25, 2.25], [0.95, 5.3, 13.87], [6.65, 0.15, 12.04], [11.67, 11.92, 7.01], [8.59, 7.46, 2.4], [3.02, 13.67, 12.23], [1.56, 2.93, 10.91], [14.12, 8.59, 6.07], [3.28, 7.67, 13.85], [6.94, 7.47, 11.56], [10.88, 1.7, 0.58], [13.98, 12.47, 12.71], [5.76, 11.13, 11.43], [0.11, 6.45, 10.11], [11.11, 13.53, 3.26], [9.6, 5.74, 5.63], [3.71, 3.33, 8.25], [3.93, 2.15, 1.12], [7.16, 3.08, 0.42], [7.48, 2.14, 8.74], [10.73, 10.53, 1.25], [10.49, 1.32, 6.69], [1.86, 7.86, 3.19], [13.53, 10.66, 3.3], [12.0, 0.13, 9.83], [13.28, 3.84, 7.99], [5.58, 3.59, 11.72], [9.93, 8.42, 12.7], [4.55, 13.78, 8.88], [5.57, 3.9, 5.01], [7.2, 10.29, 0.14], [3.63, 6.34, 10.53], [1.3, 14.07, 2.89], [6.66, 0.16, 5.83], [8.11, 12.57, 8.59], [14.1, 0.31, 6.24], [4.7, 12.93, 2.58], [5.07, 9.24, 8.71], [12.11, 2.92, 3.94], [13.91, 8.85, 13.55], [2.53, 10.86, 0.88], [1.48, 3.31, 3.67], [3.3, 6.62, 6.46], [3.16, 0.89, 6.06], [6.43, 5.57, 8.43], [0.34, 1.64, 0.15], [8.3, 13.74, 0.99], [12.64, 10.05, 10.07], [8.63, 2.31, 3.61], [9.87, 5.27, 14.17], [10.08, 5.84, 10.24], [2.44, 11.35, 4.94], [6.77, 7.99, 5.65], [12.21, 7.05, 3.13], [10.47, 9.31, 5.15], [9.02, 9.06, 8.78], [12.54, 3.43, 11.77]], "Si": [[1.38, 1.27, 4.68], [2.01, 9.46, 13.35], [0.43, 3.39, 12.86], [12.84, 10.53, 12.26], [1.81, 1.87, 1.89], [5.18, 0.95, 2.67], [1.09, 9.66, 4.38], [4.71, 8.5, 6.54], [10.68, 1.59, 2.93], [6.61, 0.13, 8.1], [9.3, 3.13, 13.86], [5.03, 1.63, 4.98], [10.13, 7.24, 4.14], [4.79, 4.55, 9.82], [4.68, 4.89, 6.88], [4.56, 10.66, 5.65], [4.89, 13.19, 11.05], [8.64, 9.66, 1.78], [9.05, 7.84, 10.58], [14.01, 4.23, 10.09], [12.57, 8.9, 4.4], [7.19, 2.15, 11.0], [5.86, 9.46, 4.13], [5.54, 7.37, 9.81], [3.27, 8.81, 1.67], [10.65, 10.52, 13.14], [7.39, 1.37, 1.95], [1.54, 12.2, 11.24]]}}, "density": {"method": "The volume that VASP's r²SCAN+rVV10 gave after the learned potential's quench.", "known_error": "It was about 4% under the measured density in 32 chalcogenide glasses and films.", "g_per_cm3": 3.71}, "thermal_conductivity": {"method": "Calculated by the harmonic theory of Allen and Feldman, in r²SCAN+rVV10 without spin, by our plane-wave PAW DFT code. That relaxed the cell's atoms again at its volume, to 0.003 eV/Å, and found its force constants by perturbation theory, at 420 eV and Γ. They were interpolated to 4×4×4 wavevectors, with the long-ranged forces of the Born charges. A mode's diffusivity sums its couplings to the others by the heat flux, and we gave that sum's delta function a Gaussian's standard deviation of 0.5 meV, which is four spacings of the lower half of the modes. The modes have Bose–Einstein statistics, and the structure is frozen at every temperature. Anharmonicity, the long free paths of sound waves, any electrons' heat and a film's interfaces are left out.", "known_error": "It usually reads low, and it failed its check on changes. For about 35 chalcogenide glasses and films at room temperature, it gave a median of about 0.75 of the measured value, and 0.6 to 1.15 for eight in ten. Most bulk selenides read about 0.7, as did Ge₂Sb₂Te₅, the best-measured film, while one laboratory's films and two Te-rich glasses mostly read high. It followed the changes among bulk Ge–Ga–Se glasses, but among like tellurides it did worse than assuming none. Other temperatures are unchecked, and many such glasses soften or crystallise below 600 K.", "at_300_k_w_per_m_k": 0.186, "along_x_y_and_z_at_300_k_w_per_m_k": [0.224, 0.134, 0.199], "by_temperature_w_per_m_k": {"100 K": 0.155, "150 K": 0.169, "200 K": 0.178, "250 K": 0.182, "300 K": 0.186, "400 K": 0.189, "500 K": 0.191, "600 K": 0.192}}, "dielectric_response": {"method": "Perturbation theory in r²SCAN+rVV10 by our DFT code, on one shifted k-point, with the ions' part from the harmonic modes at Γ. One soft mode can dominate that part in a cell.", "known_error": "These weren't checked against measurements, and defect levels in a quenched cell's gap can inflate them. In 99 chalcogenide cells the electronic constant was a median 6% above that of a method in VASP, and the static one 9%.", "electronic_dielectric_constant": 5.67, "static_dielectric_constant": 8.36, "mean_born_charges_e": {"Ga": 2.14, "Se": -1.33, "Si": 2.19}}, "run_times": ["r²SCAN+rVV10 relaxation, perturbation theory with a field and Allen–Feldman sums in our DFT code (100 atoms): 2,722 s on 16 vCPUs (AMD EPYC)."]}